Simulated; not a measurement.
{"formula": "HgCd3Te4", "space_group": "P-4m2", "property": "point defect", "of": {"defect": "Hg vacancy"}, "method": {"name": "r²SCAN+rVV10 supercell at one k-point, searched from several starting structures in PBEsol, corrected for its size, and set against HSE06's band edges", "program": "VASP 6.6.1, with our DFT code for the band edges and the permittivity, and pydefect 0.10.1 for the correction", "known_error": "This sort of defect wasn't checked systematically, but donors' levels deeper than 0.1 eV were 0.4 eV from measured ones on average, and anion vacancies' 0.6 eV, and localised holes were up to 0.8 eV too deep; formation energies were 0.5 eV off for Schottky and Frenkel pairs, nearly all in halides, and a like calculation of neutral oxygen vacancies was 0.8 eV off."}, "notes": ["Charges from +4 to −2 were calculated, in a supercell of 48 atoms whose images lie 10.3 Å apart. There, at one mean-value k-point, away from Γ, VASP relaxed 30 defect structures with PBEsol, and then, with r²SCAN+rVV10, the best at each charge that the defect held. A relaxation stops, often at its first step in the second functional, once it is predicted to gain under 4 meV more in the first or 8 meV in the second, and that gain is counted. One that runs out of steps may have up to 50 meV left. The size correction (after Kumagai and Oba) uses a static permittivity of 12.3 to 13.4 by axis.", "At a charge of 0 or above, the vacancy's holes can bond the anions around it in many ways. So further starting structures brought those anions together, or moved one towards the empty site. The most promising new structures, if any, were also relaxed in r²SCAN+rVV10, and count where it finds them clearly lower. A still lower one isn't ruled out.", "The remaining notes are on the crystal's structure and ground state.", "The ground state's two gaps alone don't show whether spin–orbit coupling has inverted the bands.", "Without spin–orbit coupling, a narrow gap in r²SCAN+rVV10 of a compound of Sb, Te, Hg or Tl can be too wide as well as too narrow.", "With spin–orbit coupling a gap in r²SCAN+rVV10 is usually too narrow, unless the bands are inverted, so it needn't be nearer the real one than the gap without."], "caution": "Some of these results are doubtful; see the notes after them.", "structure": {"cell": {"a": 4.611, "c": 13.03}, "sites": [["Hg", "1a", 0, 0, 0], ["Cd", "1d", 0, 0, 0.5], ["Cd", "2f", 0.5, 0.5, 0.2501], ["Te", "2g", 0, 0.5, 0.1256], ["Te", "2g", 0, 0.5, 0.625]], "relaxed_in": "r²SCAN+rVV10", "starting_structure": "a calculated one from the Alexandria database"}, "values": {"host_band_gap_eV": 1.11, "stable_charges": [0, -1, -2], "transition_levels": [{"charges": "0/-1", "above_valence_band_eV": 0.32, "below_conduction_band_eV": 0.79}, {"charges": "-1/-2", "above_valence_band_eV": 0.44, "below_conduction_band_eV": 0.67}], "formation_energy_with_fermi_level_at_valence_band_top_eV": {"+2": 1.41, "0": 1.39, "-1": 1.71, "-2": 2.15}, "formation_energy_with_fermi_level_in_mid_gap_eV": 1.04, "growth_for_these_energies": {"favours_the_defect": "most", "chemical_potentials_from_elements_at_0_K_eV": {"Hg": -0.32}, "in_equilibrium_with": ["elemental Te", "solid HgTe from the Materials Project"]}, "opposite_growth": {"chemical_potentials_from_elements_at_0_K_eV": {"Hg": 0.0}, "in_equilibrium_with": ["elemental Hg"], "adds_to_formation_energy_eV": 0.32}, "unpaired_electrons": {"0": 0, "-1": 1, "-2": 0}}, "ground_state": {"method": "r²SCAN+rVV10", "program": "our DFT code", "energy_above_hull_meV_per_atom": 3, "magnetic_order": "none"}, "notes_on_the_results": {"notes": ["Aligned by the mean electrostatic potential, HSE06's valence-band top lies 0.22 eV below r²SCAN+rVV10's, and its conduction-band bottom 0.20 eV above r²SCAN+rVV10's, whose gap is 0.70 eV with the supercell's settings. These values leave out spin–orbit coupling, which narrows the ground state's gap by 0.25 eV. Unless it is said below, a deep level stays put while those edges move, so its depth changes by that edge's shift.", "At the level (−1/−2) the hole is localised on a single Te (one with 2 Cd and 1 Hg neighbours), though it is at the point of spreading. Its energy is taken from the orbital that it empties, in the distorted cell with that orbital filled, since r²SCAN would spread it out, and moves with the valence-band top from r²SCAN to HSE06. In our tests holes that spread this far over their neighbours came out 0.2 to 0.3 eV too deep in a cell of the usual size. No positive state was found to be stable in the gap (though the crossing (+2/0) lies only 0.01 eV inside the valence band).", "At a charge of −2, its 4 nearest Te (at first 2.83 Å away) move about 0.3 Å inwards. At a charge of 0, its 4 nearest Te (at first 2.83 Å away) move by 0.3 to 0.7 Å inwards, and two Te have formed a bond of 2.83 Å. At a charge of −1 the defect has the localised hole. 46% of its orbital is on one Te, with 22% in all on two more Te, up to 4.5 Å away. The first Te's bond to Hg, of 2.77 Å, lengthens by 0.11 Å, and its 2 bonds to Cd, of 2.78 Å, lengthen by 0.04 Å. The Te moves 0.34 Å relative to those neighbours.", "At a charge of +2 it or the atoms near it can rearrange, but the best such structure that was found misses being stable by 0.02 eV where it comes nearest: one Te atom nearby moves 3.4 Å, into the empty site, and then has 3 Te at 2.89 to 2.94 Å.", "These energies put the crystal 3 meV per atom above its competing phases of other formulas, which is within the functional's error, so it is taken as level with them, which narrows the chemical potentials' range or fixes them.", "The following capture's numbers are only for information, and aren't settled, since the carrier is loosely trapped, and in GaN such a one's emission came out 0.8 eV too low. At a charge of −1 the defect can capture an electron from the conduction-band bottom, which frees 0.67 eV. The atoms then move, by 6.6 amu^½ Å in mass-weighted distance, and give 0.26 eV to phonons, so the emission peaks at 0.41 eV. Of that relaxation, 0.07 eV is the correction for the cell's size, mostly for the ions' polarisation beyond it. The motion and its forces are only those within the cell. By the forces that set off that motion, the phonons' mean energy is 9 meV, and so the Huang–Rhys factor is 29. That makes the band 0.12 eV wide at half its height in the cold, and 0.28 eV at 300 K. The two states' parabolas cross 0.16 eV up, which is the classical barrier to capture without light. Any error in HSE06's gap passes into these energies.", "With the Fermi level less than 0.04 eV below the conduction-band bottom its energy is below zero, so it would form until it had pushed the Fermi level back.", "The charge −1 is stable by only 0.06 eV, which is within this method's error, so it may not be stable at all. Only the nearest neighbours are listed, so longer bonds may be left out."]}, "run_times": {"this_property": ["Our DFT code, r²SCAN single point, 2 runs (8 atoms): 8 s (32 k-points) and 12 s (128 k-points) on 4 vCPUs (AMD EPYC).", "Our DFT code, r²SCAN single point with band energies, 3 runs (8 atoms): from 11 s (100 k-points, bands at 3 k-points) to 29 s (100 k-points, bands at 63 k-points) on 4 vCPUs (AMD EPYC), summing to 52 s.", "Our DFT code, HSE06 single point (8 atoms, 50 k-points): 45 s on 16 vCPUs (AMD EPYC).", "Our DFT code, r²SCAN DFPT Γ-point phonons, permittivity and Born charges with their ground state (8 atoms, 128 k-points, further k-points of its own for the field's response): 83 s on 16 vCPUs (AMD EPYC).", "pydefect, finite-size charge corrections, 36 runs: 2 to 4 s each on 4 vCPUs, summing to 93 s.", "Its runs, timed or not, include those on the perfect crystal, and any on an element, but not those behind its hull of competing phases."]}}